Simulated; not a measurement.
{"formula": "TmAu3", "space_group": "Pmmn", "property": "relaxed structure and ground state", "method": {"name": "PBE", "program": "VASP 6.6.1", "in_general": "The crystal is relaxed with density functional theory in VASP, a plane-wave PAW code, using PBE, a GGA functional, with spin. DFT starts from a learned potential's guess (PET-MAD or PET-OMat) where that lies near the starting structure, and from the starting structure too where the guess goes far. A few collinear magnetic orders are tried wherever a moment survives, and the relaxation keeps the starting symmetry unless such an order lowers it. All this is at 0 K, for perfectly ordered crystals, without zero-point energy, spin–orbit coupling, a Hubbard U or long-range dispersion forces. VASP gives the energies, forces and stresses, and our own optimiser moves the atoms and the cell, with the stress corrected for the finite cutoff.", "caveats": ["Holding 4f in the core can leave false steps in formation energy against La and Lu, which keep it in the valence. We haven't measured them in PBE. A frozen 4f shell overstates the lanthanides' contraction. In our r²SCAN tests against measured cells, insulators' volumes were typically 2% too large with Pr or Nd and 1 to 2% too small with Dy to Tm, against 0.5% too large with Y, La or Lu.", "Our PAW files hold the 4f electrons of Tm in the core, as those of a trivalent ion, so its 4f moments and levels are left out unless a method treats that shell by name."]}, "notes": ["Tm is calculated as trivalent, with its 4f electrons held in the core, so their moment and levels are left out.", "Holding 4f in the core can leave false steps in formation energy against La and Lu, which keep it in the valence. We haven't measured them in PBE. A frozen 4f shell overstates the lanthanides' contraction. In our r²SCAN tests against measured cells, insulators' volumes were typically 2% too large with Pr or Nd and 1 to 2% too small with Dy to Tm, against 0.5% too large with Y, La or Lu."], "structure": {"origin_choice": 2, "cell": {"a": 5.011, "b": 6.119, "c": 5.13}, "sites": [["Tm", "2a", 0.25, 0.25, 0.1569], ["Au", "2b", 0.25, 0.75, 0.1642], ["Au", "4e", 0.25, 0.5053, 0.6627]], "relaxed_in": "PBE", "starting_structure": "a calculated one from the Materials Project", "before_relaxation": {"space_group": "Pmmn", "origin_choice": 2, "cell": {"a": 4.958, "b": 6.078, "c": 5.097}, "sites": [["Tm", "2a", 0.25, 0.25, 0.1543], ["Au", "2b", 0.25, 0.75, 0.1644], ["Au", "4e", 0.25, 0.5051, 0.6612]]}}, "values": {"volume_Å3_per_atom": 19.66, "density_g_per_cm3": 16.04, "formation_energy_eV_per_atom": -0.737, "band_gap_eV": 0.0, "magnetic_order_without_4f_moments": "none"}, "notes_on_the_results": {"notes": ["Relaxed TmAu₃: space group Pmmn, 8 atoms in the primitive cell, 19.66 Å³ per atom, 16.04 g/cm³", "Neighbours: Tm has 12 Au at 2.98 to 3.06 Å [anticuboctahedron]. Au1 has 8 Au (2 at 2.96, 2 at 2.98 and 4 at 3.08 Å) and 4 Tm (2 at 3.00 and 2 at 3.06 Å) [anticuboctahedron]. Au2 has 8 Au at 2.96 to 3.12 Å and 4 Tm (1 at 2.98, 1 at 3.03 and 2 at 3.06 Å) [anticuboctahedron].", "Formation energy: −0.737 eV per atom, from hcp Tm (space group P6_3/mmc) and fcc Au (space group Fm-3m).", "Magnetism: no moments. No lower state came from starting with parallel spins. Tm's 4f moment is left out, since its 4f electrons are held in the core.", "Band gap (PBE): none, so it is a metal. The density of states at the Fermi level, averaged over about 0.1 eV, is 0.36 per eV per atom."]}, "run_times": {"this_calculation": ["The learned potential PET-OMat, first guess at the structure, which DFT may not use (8 atoms): 9 s on 4 vCPUs (AMD EPYC).", "VASP, PBE single point, 4 runs (8 atoms): from 27 s (150 k-points, light settings) to 1.7 min (150 k-points, spin-polarised, light settings) on 16 vCPUs, summing to 3.9 min.", "The learned potential PET-OMat, finite-difference Hessian to precondition DFT's relaxation, 2 runs (8 atoms): 10 to 12 s each on 4 vCPUs (AMD EPYC).", "VASP, PBE relaxation, 2 runs (8 atoms, 2 steps): 96 s (150 k-points) and 2.2 min (300 k-points) on 16 vCPUs (AMD EPYC).", "VASP, PBE single point with band energies (8 atoms, 300 k-points, bands at 148 k-points): 3.0 min on 16 vCPUs (AMD EPYC).", "Together these used 2.9 vCPU-hours."]}}